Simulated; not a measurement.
{"material": "amorphous SiO₂/largely crystalline HfO₂ with an oxide layer of 50% Al and 50% Sc", "family": "dipole layers between amorphous silica and largely crystalline hafnia", "design": {"dopant": "Sc", "codopant": "Al", "share": 50}, "added_cations_1e14_per_cm2": {"Al": 3.63, "Sc": 3.63}, "method": "Learned potentials made this structure. NEP89 quenched the two films, and PET-MAD relaxed them, and then, with every mass set to 25 u, melted the middle of the stack at 5000 K, held it at 3200 K for 4.5 ps, cooled it to 1400 K in 9 ps and then to 100 K, and relaxed it. r²SCAN at 500 eV (PAW, Γ point, dipole correction) then relaxed it for up to 12 steps, towards 0.12 eV/Å. Atoms tagged 0 stayed where the potentials put them, and those tagged 2 moved as one body. The undoped stacks' and crystalline oxides' values were calculated beforehand in the DFT code, with the same PAW files. A threshold shift is the vacuum step of a blank, which is the same stack with a layer of HfO₂, less this stack's.", "check_against_measurements": "This method missed its check: for six elements, differences between mean shifts were 0.32 V off, where 0.25 was allowed and predicting no change gives 0.44. That supports a large change's direction, and not its size. The other quantities are unchecked. Measured with Al alone, in other stacks: +40 mV for each 10¹⁴/cm² (Suarez-Segovia et al., IEEE Electron Device Letters), and +0.12 V for 0.56 nm of its oxide (Zheng et al., IEEE Transactions on Electron Devices, 2022). Measured with Sc alone, in other stacks: −0.05 V for a whole film of its oxide, with fixed charge taken out (Adachi et al., ECS Transactions 11(4), 157, 2007).", "limits": "There is no silicon channel, gate metal or fixed charge, and the layer was put at the interface by hand. The potentials have no explicit long-range electrostatics. PET-MAD's energies favour large dipoles more than r²SCAN's do, so it probably exaggerates differences between layers. The slab's free faces can set its gap. The melt's height is fixed by an assumed volume for each oxide, which the added thickness mostly repeats.", "note": "This is one small glass. Its step scatters from glass to glass by 0.6 to 1.2 V, depending on the layer, so only the mean of many is a prediction. A state's shares are as the DFT code divides it among the atoms, and another division would give other shares.", "zero_of_the_shifts": "The blank only adds HfO₂ to HfO₂, which should shift nothing, yet its vacuum step lies 0.26 ± 0.05 V from that of the stack with no layer, for an unknown cause. So the zero of these shifts is unsure by about that much, and those from the blank were mostly more negative than the measured ones. This layer's mean shift is negative from the blank and positive from the stack with no layer, so the calculation doesn't show which way it moves a threshold.", "threshold_shift_of_all_cells_V": {"mean": -0.108, "standard_error": 0.071, "cells": 127, "mean_from_the_stack_with_no_layer": 0.156}, "r2SCAN": {"vacuum_step_hafnia_less_silica_eV": -0.773, "slab_gap_eV": 4.193, "highest_filled_state_shares": {"O": 0.95, "Si": 0.02, "Hf": 0.0, "Al": 0.01, "Sc": 0.02}, "lowest_empty_state_shares": {"O": 0.4, "Si": 0.0, "Hf": 0.42, "Al": 0.0, "Sc": 0.17}, "threshold_shift_V": -0.282, "largest_force_left_eV_per_angstrom": 0.113, "dopants": {"Al": {"effective_coordination_number": 4.1, "oxygen_bond_angstrom": 1.773, "share_of_its_oxygens_on_Si": 0.47, "share_of_its_oxygens_on_Hf": 0.47}, "Sc": {"effective_coordination_number": 4.86, "oxygen_bond_angstrom": 2.078, "share_of_its_oxygens_on_Si": 0.33, "share_of_its_oxygens_on_Hf": 0.67}}, "Si_O_Si_bridges": 41, "oxygens_on_one_Si": 14, "O_O_bonds": 0}, "structure_from_the_learned_potentials": {"cell_angstrom": [10.5, 10.5, 29.0], "elements": "O Si O O O Si Si Si Si O O Si O O Si O O Si O O O Si O O O O O Si Si Si O O O O O Si O Si O Si O O O Si Si O O O Si Si O O Si O Si O O O O O O Si O O Si O O O O O O Si Hf O O Hf O Hf O Hf O O Hf O Hf O O O O O Hf Hf Hf O O Hf O O O Hf O Hf O Hf O O O O Hf Hf Hf Hf O Hf O O O Hf O O O O O Hf O Hf O O O O Hf O O O O Hf O O O O O Hf O O Al O Sc O O O Al O Sc Al O Al O O O O Sc O Sc O", "tags": "00010110100001111010110111100011010001011100000110011110100001100101011122221121112222111111222122112222111122111222211221212211111221112122221111111111111111111111", "positions_angstrom": [[9.705, 2.914, 5.465], [5.353, 4.503, 6.875], [2.316, 9.972, 5.989], [5.273, 4.064, 10.737], [0.91, 6.389, 7.805], [10.452, 6.406, 11.278], [4.589, 8.59, 13.285], [0.956, 6.766, 6.206], [4.265, 5.586, 14.145], [6.154, 0.969, 8.071], [7.594, 1.298, 5.903], [10.492, 2.656, 8.615], [0.578, 3.699, 7.519], [7.367, 8.774, 10.225], [8.734, 2.122, 16.883], [4.76, 7.126, 14.016], [1.96, 10.489, 10.747], [9.18, 1.547, 6.241], [5.222, 10.219, 10.329], [6.654, 5.392, 6.496], [0.554, 4.598, 14.158], [2.399, 1.13, 12.084], [1.204, 1.643, 8.993], [1.759, 0.104, 13.216], [0.264, 7.218, 12.609], [0.37, 0.189, 15.516], [10.227, 4.866, 11.712], [7.882, 5.614, 7.502], [3.874, 9.891, 6.526], [2.011, 6.292, 8.991], [1.307, 6.795, 10.357], [6.581, 6.314, 10.277], [5.508, 2.968, 6.358], [5.559, 4.599, 13.904], [10.183, 0.298, 5.892], [0.75, 9.684, 6.455], [4.953, 0.424, 5.823], [7.77, 7.309, 9.776], [9.308, 1.839, 7.84], [4.101, 3.753, 9.584], [9.939, 0.102, 10.345], [1.69, 2.586, 12.085], [0.666, 5.363, 5.383], [6.073, 1.426, 6.505], [3.725, 6.947, 6.688], [9.153, 5.271, 6.657], [5.13, 4.514, 8.496], [2.718, 4.696, 9.472], [9.277, 3.636, 11.28], [10.303, 4.247, 6.198], [4.221, 5.457, 6.231], [9.768, 3.412, 9.785], [0.856, 0.146, 9.497], [9.36, 2.205, 11.988], [6.64, 4.71, 10.05], [3.804, 10.355, 8.09], [7.694, 4.239, 11.355], [2.442, 7.147, 5.752], [4.506, 8.368, 6.451], [0.769, 9.697, 8.088], [0.193, 8.203, 5.989], [6.502, 9.744, 11.199], [6.006, 9.072, 12.564], [7.91, 7.113, 8.152], [4.909, 0.551, 9.04], [4.114, 9.701, 14.356], [7.689, 4.542, 8.723], [4.163, 2.116, 9.37], [3.37, 6.848, 8.285], [3.52, 8.347, 12.095], [9.197, 6.902, 10.412], [9.058, 0.636, 11.651], [1.047, 6.486, 23.179], [1.038, 2.484, 21.61], [1.047, 5.009, 21.795], [4.545, 1.232, 23.191], [7.188, 0.712, 18.88], [0.523, 6.676, 14.777], [2.796, 5.336, 23.611], [9.056, 10.001, 14.918], [4.537, 3.984, 17.822], [7.175, 9.124, 15.444], [6.294, 3.896, 22.085], [6.297, 0.084, 23.617], [1.043, 1.229, 23.19], [8.043, 10.263, 21.796], [2.834, 0.409, 16.122], [2.705, 3.621, 19.954], [1.459, 8.881, 17.781], [9.363, 5.762, 15.656], [7.958, 2.425, 19.488], [4.494, 2.812, 19.461], [8.045, 6.485, 23.181], [4.541, 7.733, 21.603], [1.045, 10.264, 21.789], [0.892, 2.812, 19.317], [2.794, 2.526, 23.565], [8.04, 2.486, 21.605], [9.999, 6.597, 19.106], [6.692, 9.833, 17.458], [6.297, 7.775, 23.558], [8.044, 1.234, 23.189], [4.546, 10.26, 21.802], [2.795, 3.894, 22.089], [7.541, 3.129, 17.39], [2.443, 2.62, 14.8], [1.616, 1.233, 18.377], [8.123, 0.73, 16.33], [6.294, 9.147, 22.087], [9.794, 9.15, 22.075], [2.955, 10.224, 18.063], [2.769, 5.208, 17.392], [9.611, 8.152, 15.145], [4.545, 6.48, 23.186], [2.788, 7.778, 23.556], [9.787, 2.53, 23.567], [8.04, 7.735, 21.596], [7.756, 7.086, 15.399], [2.901, 6.554, 18.903], [9.796, 5.34, 23.609], [4.544, 5.009, 21.796], [9.604, 1.898, 18.246], [9.795, 7.781, 23.546], [1.118, 7.762, 19.309], [4.541, 2.482, 21.606], [2.793, 9.146, 22.081], [5.493, 2.19, 15.502], [9.832, 2.729, 15.856], [9.67, 3.599, 20.024], [9.866, 9.026, 19.965], [8.453, 7.762, 19.505], [9.796, 0.086, 23.607], [6.295, 5.334, 23.609], [6.67, 5.8, 16.395], [2.893, 9.063, 19.933], [5.811, 4.006, 16.212], [2.79, 0.084, 23.61], [6.333, 3.538, 19.96], [8.044, 5.013, 21.794], [1.047, 7.735, 21.592], [6.292, 2.526, 23.56], [9.793, 3.898, 22.09], [6.394, 8.515, 19.907], [4.777, 9.116, 17.768], [7.15, 4.852, 13.192], [9.331, 10.262, 12.967], [4.125, 1.284, 14.518], [1.638, 6.336, 16.326], [3.932, 1.324, 12.478], [4.033, 5.187, 15.736], [9.519, 4.182, 14.908], [8.123, 3.739, 14.038], [1.305, 1.919, 16.311], [1.939, 3.712, 13.475], [1.407, 3.738, 17.586], [1.934, 9.926, 14.916], [1.713, 8.306, 14.348], [7.583, 6.486, 13.544], [2.99, 5.132, 13.289], [7.902, 8.315, 17.702], [4.526, 7.923, 19.473], [7.467, 0.538, 11.354], [1.695, 8.718, 12.332], [4.312, 1.071, 18.786]]}, "structure_after_r2SCAN": {"cell_angstrom": [10.5, 10.5, 29.0], "elements": "O Si O O O Si Si Si Si O O Si O O Si O O Si O O O Si O O O O O Si Si Si O O O O O Si O Si O Si O O O Si Si O O O Si Si O O Si O Si O O O O O O Si O O Si O O O O O O Si Hf O O Hf O Hf O Hf O O Hf O Hf O O O O O Hf Hf Hf O O Hf O O O Hf O Hf O Hf O O O O Hf Hf Hf Hf O Hf O O O Hf O O O O O Hf O Hf O O O O Hf O O O O Hf O O O O O Hf O O Al O Sc O O O Al O Sc Al O Al O O O O Sc O Sc O", "tags": "00010110100001111010110111100011010001011100000110011110100001100101011122221121112222111111222122112222111122111222211221212211111221112122221111111111111111111111", "positions_angstrom": [[9.705, 2.914, 5.465], [5.353, 4.503, 6.875], [2.316, 9.972, 5.989], [5.356, 4.035, 10.72], [0.91, 6.389, 7.805], [10.51, 6.371, 11.314], [4.85, 8.343, 13.09], [0.956, 6.766, 6.206], [4.697, 5.339, 13.981], [6.154, 0.969, 8.071], [7.594, 1.298, 5.903], [10.492, 2.656, 8.615], [0.578, 3.699, 7.519], [7.503, 8.804, 10.09], [9.334, 1.887, 16.657], [5.086, 6.896, 13.81], [2.142, 10.4, 10.612], [9.18, 1.547, 6.241], [5.341, 10.2, 10.282], [6.654, 5.392, 6.496], [1.04, 4.454, 14.018], [2.653, 0.925, 11.976], [1.204, 1.643, 8.993], [2.079, -0.157, 13.082], [0.436, 7.133, 12.634], [0.913, -0.118, 15.42], [10.34, 4.818, 11.709], [7.882, 5.614, 7.502], [3.874, 9.891, 6.526], [2.011, 6.292, 8.991], [1.343, 6.819, 10.357], [6.681, 6.308, 10.342], [5.508, 2.968, 6.358], [6.036, 4.429, 13.759], [10.183, 0.298, 5.892], [0.75, 9.684, 6.455], [4.953, 0.424, 5.823], [7.851, 7.297, 9.775], [9.308, 1.839, 7.84], [4.14, 3.756, 9.595], [10.068, 0.001, 10.346], [1.952, 2.382, 12.008], [0.666, 5.363, 5.383], [6.073, 1.426, 6.505], [3.725, 6.947, 6.688], [9.153, 5.271, 6.657], [5.13, 4.514, 8.496], [2.742, 4.694, 9.495], [9.398, 3.571, 11.304], [10.303, 4.247, 6.198], [4.221, 5.457, 6.231], [9.792, 3.446, 9.767], [0.946, 0.122, 9.476], [9.561, 2.11, 11.914], [6.729, 4.703, 10.1], [3.804, 10.355, 8.09], [7.825, 4.196, 11.338], [2.442, 7.147, 5.752], [4.506, 8.368, 6.451], [0.769, 9.697, 8.088], [0.193, 8.203, 5.989], [6.649, 9.725, 11.109], [6.242, 8.921, 12.426], [7.91, 7.113, 8.152], [4.909, 0.551, 9.04], [4.368, 9.448, 14.175], [7.689, 4.542, 8.723], [4.175, 2.108, 9.386], [3.37, 6.848, 8.285], [3.794, 8.112, 11.886], [9.263, 6.874, 10.44], [9.222, 0.543, 11.654], [1.846, 6.169, 22.97], [1.838, 2.167, 21.402], [1.846, 4.692, 21.586], [5.344, 0.915, 22.983], [7.957, 0.484, 18.851], [1.017, 6.453, 14.777], [3.596, 5.018, 23.402], [9.561, 9.752, 14.876], [5.192, 3.671, 17.617], [7.676, 8.892, 15.483], [7.093, 3.578, 21.876], [7.096, -0.233, 23.409], [1.842, 0.912, 22.982], [8.842, 9.946, 21.588], [3.38, 0.199, 15.98], [3.504, 3.288, 19.752], [2.223, 8.565, 17.556], [9.853, 5.494, 15.612], [8.736, 2.212, 19.29], [5.29, 2.491, 19.236], [8.844, 6.168, 22.973], [5.341, 7.416, 21.395], [1.844, 9.947, 21.581], [1.681, 2.483, 19.178], [3.593, 2.209, 23.357], [8.839, 2.168, 21.397], [10.807, 6.246, 18.918], [7.37, 9.499, 17.55], [7.096, 7.458, 23.35], [8.843, 0.917, 22.981], [5.345, 9.943, 21.594], [3.594, 3.577, 21.881], [8.149, 2.894, 17.153], [2.886, 2.366, 14.653], [2.279, 0.844, 18.323], [8.691, 0.457, 16.282], [7.094, 8.83, 21.878], [10.593, 8.833, 21.867], [3.669, 9.935, 17.87], [3.395, 4.892, 17.247], [10.136, 7.92, 15.155], [5.345, 6.163, 22.978], [3.588, 7.461, 23.348], [10.586, 2.213, 23.359], [8.84, 7.418, 21.388], [8.282, 6.889, 15.447], [3.644, 6.232, 18.754], [10.595, 5.023, 23.4], [5.343, 4.692, 21.587], [10.326, 1.711, 17.942], [10.594, 7.464, 23.338], [1.896, 7.453, 19.093], [5.341, 2.164, 21.397], [3.593, 8.829, 21.873], [6.012, 1.979, 15.206], [10.35, 2.449, 15.531], [10.467, 3.303, 19.835], [10.646, 8.682, 19.747], [9.265, 7.381, 19.318], [10.595, -0.231, 23.398], [7.094, 5.017, 23.401], [7.136, 5.573, 16.326], [3.649, 8.758, 19.732], [6.393, 3.749, 15.985], [3.589, -0.234, 23.401], [7.098, 3.298, 19.752], [8.844, 4.696, 21.585], [1.846, 7.418, 21.384], [7.091, 2.209, 23.352], [10.592, 3.58, 21.882], [7.163, 8.31, 19.628], [5.449, 8.76, 17.614], [7.586, 4.851, 13.13], [9.562, 10.162, 12.942], [4.564, 1.085, 14.331], [2.156, 6.034, 16.305], [4.202, 1.12, 12.323], [4.531, 4.919, 15.565], [10.016, 3.984, 14.743], [8.598, 3.684, 13.847], [1.809, 1.599, 16.2], [2.36, 3.474, 13.364], [2.107, 3.377, 17.425], [2.499, 9.644, 14.762], [2.179, 8.023, 14.2], [8.032, 6.447, 13.541], [3.466, 4.825, 13.107], [8.643, 7.947, 17.55], [5.253, 7.581, 19.273], [7.623, 0.488, 11.374], [1.963, 8.482, 12.192], [5.12, 0.766, 18.49]]}, "run_times": ["melt and quench of 2 cells with the learned potential PET-MAD, 64 runs (164 atoms): 2,060 to 5,225 s each on 4 vCPUs (AMD EPYC, Intel Xeon).", "r²SCAN relaxation, 128 runs (164 atoms): 98 to 963 s each on 16 vCPUs (AMD EPYC, Intel Xeon).", "HSE06 single point, 4 runs (164 atoms): 377 to 1,376 s each on 16 vCPUs (AMD EPYC, Intel Xeon)."]}